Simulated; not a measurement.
{"formula": "Rb3LiV2Cl9", "space_group": "C2/m", "property": "magnetic ground state among collinear orders", "method": {"name": "r²SCAN+U+rVV10 (U = 1 eV on V)", "program": "dft", "known_error": "On oxides and halides with a U in our tests, it told rightly whether a magnet has a net moment or is an antiferromagnet in 158 of 184, missed measured ordered moments by 0.3 μB on average, and gave an order to 10 of 11 that really have none. Its competing phases and elements may have used any of our builds. Put on one zero, their energies agreed within 0.13 meV per atom in nine of ten, but about one magnetic run in fifty ended in another state."}, "notes": ["The moments are spins alone, and a site's is that within a sphere whose radius is about 0.4 of its atom's shortest bond.", "With a U, an order of the d orbitals can distort a crystal far more than it really does."], "caution": "Some of these results are doubtful; see the notes after them.", "structure": {"cell": {"a": 12.13, "b": 6.944, "c": 8.565, "beta": 90.64}, "sites": [["Rb", "2a", 0, 0, 0], ["Rb", "4i", 0.3335, 0, 0.6577], ["Li", "2c", 0, 0, 0.5], ["V", "4i", 0.3333, 0, 0.1704], ["Cl", "2b", 0, 0.5, 0], ["Cl", "4e", 0.25, 0.25, 0], ["Cl", "4i", 0.1693, 0, 0.3266], ["Cl", "8j", 0.0851, 0.2546, 0.6735]], "relaxed_in": "r²SCAN+U+rVV10 (U = 1 eV on V)", "starting_structure": "a calculated one from the Alexandria database"}, "values": {"magnetic_order": "antiferromagnetic", "kind_of_order_is_decided_in_this_method": true, "net_moment_μB_per_formula_unit": 0.0, "site_moments_μB": {"V": [2.11, -2.11]}, "list_of_orders": [{"order": "the ground state's order (spins opposed in 1/3 of the V–V pairs at 4.98 Å and 2/3 at 6.93 Å)", "energy_meV_per_magnetic_atom": -5.2}, {"order": "spins opposed in 2/3 of the V–V pairs at 4.98 Å and 1/3 at 6.93 Å", "energy_meV_per_magnetic_atom": -3.9}, {"order": "spins opposed in 2/3 of the V–V pairs at 4.98 Å and 2/3 at 6.93 Å", "energy_meV_per_magnetic_atom": -2.1}, {"order": "spins opposed in 1/3 of the V–V pairs at 4.98 Å and 1/3 at 6.93 Å", "energy_meV_per_magnetic_atom": -1.4}, {"order": "parallel spins", "energy_meV_per_magnetic_atom": 0}, {"order": "spins opposed in all of the V–V pairs at 4.98 Å and none at 6.93 Å", "energy_meV_per_magnetic_atom": 18.4}]}, "ground_state": {"method": "r²SCAN+U+rVV10", "program": "dft", "energy_above_hull_meV_per_atom": 28}, "notes_on_the_results": {"notes": ["By their coarse meshes of k-points, the list's energies can be several meV off.", "The crystal's relaxation began in space group P-3m1 with 15 atoms in the primitive cell, and didn't keep that symmetry.", "Spins are parallel out to 4.95 Å, and opposed in all of the V–V pairs at 5.01 Å and in none at 6.91 Å. The pairs that Cl bridges at over 140° are V–Cl–V at 4.95 Å (180°), all parallel; and V–Cl–V at 5.01 Å (180°), all opposed.", "This is the lowest state found from 11 collinear starts. The list's distances and energies, per V, are from rougher runs with fewer k-points, on the structure relaxed from parallel spins. With the two compared states relaxed and with the full k-points, this state lies 9.0 meV per V below parallel spins. The list leaves out further states, from +1.5 up.", "The electrons with a U may settle in several states, and this is the lowest that a search found in this cell. The orbitals with a U have less symmetry than the starting structure, and the atoms were free to follow.", "The ground state's Fermi level lies about 0.1 eV below a gap of about 1.7 eV, with 2 holes between them for every 30 atoms.", "The crystal comes out as a metal with its U, which suits insulators: a U favours moments, and an order of charges or orbitals that would open a gap can be missed."]}}